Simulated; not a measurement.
{"formula": "EuGa2Se4", "space_group": "Fddd", "property": "relaxed structure and ground state", "method": {"name": "vdW-DF-cx", "program": "VASP 6.6.1", "in_general": "The crystal is relaxed with density functional theory in VASP, a plane-wave PAW code, using vdW-DF-cx, a nonlocal van der Waals functional, with spin. DFT starts from a learned potential's guess (PET-MAD or PET-OMat) where that lies near the starting structure, and from the starting structure too where the guess goes far. A few collinear magnetic orders are tried wherever a moment survives, and the relaxation keeps the starting symmetry unless such an order lowers it. All this is at 0 K, for perfectly ordered crystals, without zero-point energy, spin–orbit coupling or a Hubbard U. VASP gives the energies, forces and stresses, and our own optimiser moves the atoms and the cell, with the stress corrected for the finite cutoff.", "caveats": ["The ground state's runs didn't search the filling of the open d or f shell, so a state of lower energy, perhaps with a gap, may have been missed."]}, "caution": "Some of these results are doubtful; see the notes after them.", "structure": {"origin_choice": 2, "cell": {"a": 12.765, "b": 21.033, "c": 21.218}, "sites": [["Eu", "8a", 0.125, 0.125, 0.125], ["Eu", "8b", 0.125, 0.125, 0.625], ["Eu", "16g", 0.125, 0.125, 0.373], ["Ga", "32h", 0.0842, 0.3045, 0.2497], ["Ga", "32h", 0.1236, 0.2602, 0.7505], ["Se", "32h", 0.0013, 0.2501, 0.3387], ["Se", "32h", 0.0013, 0.2503, 0.662], ["Se", "32h", -0.0051, 0.3419, 0.4988], ["Se", "32h", 0.0159, 0.0858, 0.7513]], "relaxed_in": "vdW-DF-cx", "starting_structure": "a measured one from the Crystallography Open Database", "before_relaxation": {"space_group": "Fddd", "origin_choice": 2, "cell": {"a": 12.736, "b": 21.336, "c": 21.579}, "sites": [["Eu", "8a", 0.125, 0.125, 0.125], ["Eu", "8b", 0.125, 0.125, 0.625], ["Eu", "16g", 0.125, 0.125, 0.3731], ["Ga", "32h", 0.0842, 0.3044, 0.2498], ["Ga", "32h", 0.1233, 0.2614, 0.7506], ["Se", "32h", 0.0012, 0.2502, 0.3352], ["Se", "32h", 0.0014, 0.2502, 0.665], ["Se", "32h", 0.0008, 0.3432, 0.4986], ["Se", "32h", 0.0148, 0.0813, 0.751]]}}, "values": {"volume_Å3_per_atom": 25.43, "density_g_per_cm3": 5.66, "formation_energy_eV_per_atom": -1.024, "band_gap_eV": 0.0, "magnetic_order": "ferrimagnetic", "net_spin_moment_μB_per_formula_unit": 0.0, "largest_atomic_spin_moment_μB": 6.8}, "measured": ["Measured at an unlisted temperature: a = 12.736 Å, b = 21.336 Å and c = 21.579 Å (Revue de Chimie Minerale 18, 277, 1981; COD 1537039). The relaxed volume is 2.9% smaller. In the measured cell, the relaxed fractional coordinates put every atom within 0.10 Å of its measured place."], "notes_on_the_results": {"notes": ["Relaxed EuGa₂Se₄: space group Fddd, 56 atoms in the primitive cell, 25.43 Å³ per atom, 5.66 g/cm³", "Neighbours: Eu1, Eu2 and Eu3 have 8 Se at 3.12 to 3.19 Å. Ga1 and Ga2 have 4 Se at 2.40 to 2.46 Å [GaSe₄, with angles of 99 to 123°]. Se1 and Se2 have 2 Ga at 2.45 to 2.46 Å (80 to 81° apart) and 2 Eu at 3.15 to 3.19 Å. Se3 and Se4 have 2 Ga at 2.40 to 2.46 Å (108 to 109° apart) and 2 Eu at 3.12 to 3.13 Å. The shortest Ga–Ga distance is 3.15 Å and Eu–Ga 3.90 Å.", "Formation energy: −1.024 eV per atom, from bcc Eu (space group Im-3m, antiferromagnetic in vdW-DF-cx), α-Ga (space group Cmce) and trigonal Se (space group P3_121).", "Magnetism: undecided, since a doubled cell would be over our limit of 80 atoms, and so no order that alternates from cell to cell was tried. The results here are for the lowest order that was found without doubling the cell, which is ferrimagnetic, with no net moment. There too, the lowest states are too close to rank with confidence. Its opposed Eu moments are equal, as in an antiferromagnet, and it counts as ferrimagnetic only because no symmetry relates their sites. Spins are opposed in all of the Eu1–Eu3 pairs at 5.26 Å and in all of the Eu2–Eu3 pairs at 5.35 Å. The pairs that Se bridges at over 140° are Eu–Se–Eu at 6.15 Å (151 to 153°), all opposed. The moments within atomic spheres, whose radii are about 0.4 of each atom's shortest bond and so grow with it, are Eu1 6.79, Eu2 6.80, Eu3 −6.80 μB.", "This is the lowest state found from seven collinear starts. On the structure relaxed from parallel spins, rougher runs with fewer k-points give the states these energies in meV per Eu, by the share of pairs that are opposed: this order (all of Eu1–Eu3 at 5.26 Å, all of Eu2–Eu3 at 5.35 Å, all of Eu1–Eu3 at 6.15 Å and all of Eu2–Eu3 at 6.15 Å), −1.1; all of Eu1–Eu3 at 5.26 Å, all of Eu2–Eu3 at 5.35 Å, none of Eu1–Eu3 at 6.15 Å and none of Eu2–Eu3 at 6.15 Å, −0.9; all of Eu1–Eu3 at 5.26 Å, none of Eu2–Eu3 at 5.35 Å, all of Eu1–Eu3 at 6.15 Å and none of Eu2–Eu3 at 6.15 Å, −0.7; parallel, 0. With the full k-points, and relaxed only where that promised a gain, this state lies 1.2 meV per Eu below parallel spins. Relaxing this order promised next to no gain, so its structure is the one to which the parallel start relaxed. The list leaves out further states, from −0.5 up.", "Band gap (vdW-DF-cx): none, or under 0.05 eV, as the valence and conduction bands touch or nearly do. They are at most 0.03 eV apart, and the search goes no further. The density of states at the Fermi level, averaged over about 0.1 eV, is 0.17 per eV per atom. Its spin polarisation is 1%, in favour of the spin of the positive moments. It isn't a half-metal: the spin of the positive moments has a gap of 1.62 eV, but the Fermi level lies 0.29 eV above it. But vdW-DF-cx puts europium's filled 4f states too high, which often closes a gap, and makes what is said of the two spins unreliable. The electrons here nearly fill whole bands, so the real crystal may well be a semiconductor."], "on_the_method": {"caveats": ["The density of states at the Fermi level, averaged over about 0.1 eV, is 0.17 per eV per atom. Its spin polarisation is 1%, in favour of the spin of the positive moments. It isn't a half-metal: the spin of the positive moments has a gap of 1.62 eV, but the Fermi level lies 0.29 eV above it. But vdW-DF-cx puts europium's filled 4f states too high, which often closes a gap, and makes what is said of the two spins unreliable."]}}, "run_times": {"this_calculation": ["The learned potential PET-OMat, first guess at the structure, which DFT may not use (56 atoms): 11 s on 4 vCPUs (AMD EPYC).", "VASP, vdW-DF-cx single point, 12 runs (56 atoms, spin-polarised): from 29 min (4 k-points, light settings) to 2.6 h (32 k-points) on 32 vCPUs, summing to 14 h.", "The learned potential PET-OMat, finite-difference Hessian to precondition DFT's relaxation, 2 runs (56 atoms): 14 s each on 4 vCPUs.", "VASP, vdW-DF-cx relaxation (56 atoms, 16 k-points, spin-polarised, 7 steps): 9.1 h on 32 vCPUs (Intel Xeon).", "VASP, vdW-DF-cx relaxation, unfinished (56 atoms, 16 k-points, spin-polarised): 10 h on 32 vCPUs (AMD EPYC).", "VASP, vdW-DF-cx single point with band energies (56 atoms, 32 k-points, bands at 94 k-points, spin-polarised): 6.6 h on 32 vCPUs (AMD EPYC).", "Together these used 1277 vCPU-hours."]}}